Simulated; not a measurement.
{"formula": "NaAgPuI6", "space_group": "P312", "property": "magnetic ordering temperature, exchange couplings and magnons", "method": {"name": "r²SCAN+U (U = 1 eV on Pu) fit to collinear orders' energies, with a classical Monte Carlo", "program": "The DFT code and UppASD 6.0.2", "known_error": "Our tests had too few crystals with such spins to give its error."}, "notes": ["These values belong to the calculated collinear order, which may well not be the real one, and another order would have others.", "The couplings are from the energies of collinear orders, with the relaxed crystal held. 10 runs were made, in cells of up to 36 atoms. The k-meshes have 16 to 36 points.", "The Curie–Weiss temperature is much rougher than an ordering temperature, and can have the wrong sign where couplings compete.", "With the same couplings, quantum spins S would have mean-field and Curie–Weiss temperatures (S + 1)/S times as large as these classical ones.", "With a U the couplings and magnons may still be too strong. Classical spins order too low, which can hide that in the temperature.", "The remaining notes are on the crystal's structure and ground state.", "r²SCAN+U can choose the wrong magnetic order, or give one to a crystal that really has none."], "caution": "Some of these results are doubtful; see the notes after them.", "values": {"neel_temperature_K": null}, "structure": {"cell": {"a": 7.538, "c": 7.314}, "sites": [["Na", "1a", 0, 0, 0], ["Ag", "1d", "1/3", "2/3", 0.5], ["Pu", "1f", "2/3", "1/3", 0.5], ["I", "6l", 0.3507, 0.0046, 0.2555]], "relaxed_in": "r²SCAN+U (U = 1 eV on Pu)", "starting_structure": "a calculated one from the Alexandria database"}, "ground_state": {"method": "r²SCAN+U", "program": "dft", "energy_above_hull_meV_per_atom": 68, "magnetic_order": "antiferromagnetic"}, "notes_on_the_results": {"notes": ["Because of the f moments of Pu, none of the figures below is given as a value.", "They are fitted to E = −Σ J e·e over pairs of unit vectors, so a positive J favours parallel spins. There are 2 couplings, out to 7.5 Å, which take in those of longer bonds. The fit misses the energies by 0.04 meV per spin, where those energies span 2.9 meV per spin. So large a misfit could hide weak couplings that matter, so the results are rough. The spins are Pu 4.0 μB, by the orders' net moments. Spin–orbit coupling is left out, and the functional describes the f moments of Pu badly, so what follows may be far from the truth.", "The chief couplings in meV, each with the first atom's number of such neighbours and how their spins lie: Pu–Pu +0.15 (2 at 7.31 Å, parallel), −0.64 (6 at 7.54 Å, 67% opposed).", "All of one atom's couplings add up to: Pu +1.59 meV. In such a sum each counts as positive where it favours this order. In the model, parallel spins lie 2.6 meV per spin above this order, with the structure held.", "Cooled in UppASD, the model ends in a spiral or canted state, 0.32 meV per spin below this order. That gain is 28.7% of the cooled state's energy. In that state the Pu–Pu pairs at 7.54 Å that are parallel in this order have a mean cosine of −0.50, and the Pu–Pu pairs at 7.54 Å that are opposed in this order have a mean cosine of −0.50.", "In a classical Monte Carlo (UppASD) the cooled state orders at 4.3 K, against 8.6 K in mean field. That state isn't the collinear order that was calculated. The Curie–Weiss temperature is −14 K for these classical spins.", "The remaining notes are on the crystal's structure and ground state.", "The ground state's moments on plutonium are the spins alone, without the orbital moments that spin–orbit coupling brings. The real moments on plutonium, and their order, may be quite different, or they may vanish.", "The ground state's band edges weren't searched for again with spin–orbit coupling, so its gap with that may be too wide."]}, "run_times": {"this_property": ["r²SCAN+U single point, 8 runs (spin-polarised): from 57 s (18 atoms, 36 k-points) to 6.8 min (36 atoms, 16 k-points) on 16 vCPUs (AMD EPYC), summing to 24 min.", "r²SCAN+U single point, 2 runs (18 atoms, 32 k-points, spin-polarised): 3.6 to 5.5 min each on 4 vCPUs (AMD EPYC).", "UppASD, classical Heisenberg Monte Carlo temperature scan with the model's ground state (2 spins and 8 couplings per cell, supercells of some thousands of spins): 29 s on 16 vCPUs (AMD EPYC).", "Together these used 7.2 vCPU-hours."]}}